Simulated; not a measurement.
{"formula": "La2MgAu3Sn4", "space_group": "P-4m2", "property": "electric field gradients and quadrupole couplings", "method": {"name": "r²SCAN", "program": "dft", "known_error": "These runs use's own PAW data, which differ from the ground state's."}, "notes": ["The gradients are for atoms at rest. Vzz is the tensor's principal value of largest size. A coupling is the size of eQVzz/h, for the isotope's tabulated quadrupole moment Q (Stone, IAEA, INDC(NDS)-0833, 2021). A site's number counts its element's sites in the structure's order.", "Spin–orbit coupling is left out, which can move the gradients at and beside Au and Sn. In our tests it moved some heavy elements' by next to nothing, and Bi's in Bi₂Se₃ by over half.", "The remaining notes are on the crystal's structure and ground state.", "r²SCAN puts grey tin, the reference for Sn, about 0.1 eV per atom too far below white tin, the metal (against the real difference in Mehl et al., arXiv:2010.07168). So a metal's formation energy can be about 0.1 eV too high for each Sn atom, as our fit to measured intermetallics also finds, with a wide scatter. That changes its energy above the hull only where elemental Sn is a competing phase."], "caution": "Some of these results are doubtful; see the notes after them.", "structure": {"cell": {"a": 4.553, "c": 11.907}, "sites": [["La", "2g", 0, 0.5, 0.2495], ["Mg", "1a", 0, 0, 0], ["Au", "1b", 0.5, 0.5, 0], ["Au", "2g", 0, 0.5, 0.6381], ["Sn", "1c", 0.5, 0.5, 0.5], ["Sn", "1d", 0, 0, 0.5], ["Sn", "2g", 0, 0.5, 0.8606]], "relaxed_in": "r²SCAN", "starting_structure": "a calculated one from the Alexandria database"}, "values": {"sites": {"La": {"Vzz_1e21_V_per_m2": 6.29, "asymmetry": 0.35, "isotope": "139La", "quadrupole_coupling_size_MHz": 31.3, "highest_NQR_line_MHz": 6.63}, "Mg": {"Vzz_1e21_V_per_m2": -1.21, "asymmetry": 0.0, "isotope": "25Mg", "quadrupole_coupling_size_MHz": 5.8, "highest_NQR_line_MHz": 1.74}, "Au1": {"Vzz_1e21_V_per_m2": -6.3, "asymmetry": 0.0, "Vzz_axis": "along c", "isotope": "197Au", "quadrupole_coupling_size_MHz": 83.3, "highest_NQR_line_MHz": 41.7}, "Au2": {"Vzz_1e21_V_per_m2": -6.5, "asymmetry": 0.05, "Vzz_axis": "along c (towards a neighbouring Sn)", "isotope": "197Au", "quadrupole_coupling_size_MHz": 86.0, "highest_NQR_line_MHz": 43.0}, "Sn1": {"Vzz_1e21_V_per_m2": -15.1, "asymmetry": 0.0}, "Sn2": {"Vzz_1e21_V_per_m2": -15.3, "asymmetry": 0.0}, "Sn3": {"Vzz_1e21_V_per_m2": -8.85, "asymmetry": 0.21}}}, "ground_state": {"method": "r²SCAN", "program": "dft", "energy_above_hull_meV_per_atom": 55, "magnetic_order": "none"}, "notes_on_the_results": {"notes": ["By Löwdin's projections in the DFT code, Au1's d orbitals hold 9.68 electrons, and dxy + dx²−y² − (dxz + dyz)/2 − dz² is +0.03, with z along the axis of Vzz; Au2's d orbitals hold 9.61 electrons, and dxy + dx²−y² − (dxz + dyz)/2 − dz² is +0.01, with z along the axis of Vzz. These counts move charge from anions to cations, so they compare only between sites with like neighbours, and to about 0.03 electron. A positive imbalance makes Vzz more positive, but uneven p orbitals, which aren't counted, often outweigh it.", "The gradient at Au1 and Au2 is less sure than the known error says. Those of linear gold(I) were 11 to 38% too small, and those of square-planar gold(III) up to 1.9 mm/s off, most of all where the measured one is near zero.", "At La, Mg, Sn1, Sn2 and Sn3, a coarser mesh of k-points may change the gradient by up to a quarter, or by 0.04 × 10²¹ V/m² where it is small."]}, "run_times": {"this_property": ["r²SCAN single point with electric field gradients (10 atoms, 1,620 k-points): 2.5 min on 4 vCPUs (Intel Xeon).", "r²SCAN single point with electric field gradients on a coarser k-mesh as a check (10 atoms, 768 k-points): 63 s on 4 vCPUs (Intel Xeon).", "r²SCAN single point (10 atoms, 384 k-points): 50 s on 4 vCPUs (AMD EPYC).", "Together these used 18 vCPU-minutes."]}}